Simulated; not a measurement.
{"material": "amorphous SiO₂/largely crystalline HfO₂ with an oxide layer of 50% Na and 50% Zr", "family": "dipole layers between amorphous silica and largely crystalline hafnia", "design": {"dopant": "Zr", "codopant": "Na", "share": 50}, "added_cations_1e14_per_cm2": {"Na": 3.63, "Zr": 3.63}, "method": "Learned potentials made this structure. NEP89 quenched the two films, and PET-MAD relaxed them, and then, with every mass set to 25 u, melted the middle of the stack at 5000 K, held it at 3200 K for 4.5 ps, cooled it to 1400 K in 9 ps and then to 100 K, and relaxed it. r²SCAN at 500 eV (PAW, Γ point, dipole correction) then relaxed it for up to 12 steps, towards 0.12 eV/Å. Atoms tagged 0 stayed where the potentials put them, and those tagged 2 moved as one body. The undoped stacks' and crystalline oxides' values were calculated beforehand in the DFT code, with the same PAW files. A threshold shift is the vacuum step of a blank, which is the same stack with a layer of HfO₂, less this stack's.", "check_against_measurements": "This method missed its check: for six elements, differences between mean shifts were 0.32 V off, where 0.25 was allowed and predicting no change gives 0.44. That supports a large change's direction, and not its size. The other quantities are unchecked. No measured shift was compared for Na. No measured shift was compared for Zr.", "limits": "There is no silicon channel, gate metal or fixed charge, and the layer was put at the interface by hand. The potentials have no explicit long-range electrostatics. PET-MAD's energies favour large dipoles more than r²SCAN's do, so it probably exaggerates differences between layers. The slab's free faces can set its gap. The melt's height is fixed by an assumed volume for each oxide, which the added thickness mostly repeats.", "note": "This is one small glass. Its step scatters from glass to glass by 0.6 to 1.2 V, depending on the layer, so only the mean of many is a prediction. A state's shares are as the DFT code divides it among the atoms, and another division would give other shares.", "zero_of_the_shifts": "The blank only adds HfO₂ to HfO₂, which should shift nothing, yet its vacuum step lies 0.26 ± 0.05 V from that of the stack with no layer, for an unknown cause. So the zero of these shifts is unsure by about that much, and those from the blank were mostly more negative than the measured ones.", "threshold_shift_of_all_cells_V": {"mean": -0.966, "standard_error": 0.083, "cells": 127, "mean_from_the_stack_with_no_layer": -0.701}, "r2SCAN": {"vacuum_step_hafnia_less_silica_eV": -0.836, "slab_gap_eV": 4.367, "highest_filled_state_shares": {"O": 0.96, "Si": 0.0, "Hf": 0.04, "Zr": 0.0, "Na": 0.0}, "lowest_empty_state_shares": {"O": 0.5, "Si": 0.02, "Hf": 0.29, "Zr": 0.14, "Na": 0.05}, "threshold_shift_V": 0.069, "largest_force_left_eV_per_angstrom": 0.053, "dopants": {"Na": {"effective_coordination_number": 4.88, "oxygen_bond_angstrom": 2.53, "share_of_its_oxygens_on_Si": 0.47, "share_of_its_oxygens_on_Hf": 0.42}, "Zr": {"effective_coordination_number": 5.11, "oxygen_bond_angstrom": 2.076, "share_of_its_oxygens_on_Si": 0.33, "share_of_its_oxygens_on_Hf": 0.56}}, "Si_O_Si_bridges": 44, "oxygens_on_one_Si": 8, "O_O_bonds": 0}, "structure_from_the_learned_potentials": {"cell_angstrom": [10.5, 10.5, 29.0], "elements": "O Si Si O O Si Si O O Si O O O O O O Si Si O O O O O Si O O O O O Si O O Si Si Si O O O O O Si O Si O O Si O Si O O O O O O Si Si Si O Si O Si O O O O O Si Si Si O O O O O Hf O O O O O Hf O Hf O Hf O O O O Hf O O O O O Hf O Hf Hf O Hf O O Hf Hf O O O O Hf O O Hf O O Hf Hf O Hf Hf O Hf Hf O O O Hf O O O O Hf O Hf O O Hf Hf O O O O O O O Zr O Na O Na O O Na Zr Zr Zr O O O O O Na", "tags": "100010010110110111110011000011111010011100101100100110011100101100100111222212212121221211222221122221211212112212211212111111212112211222111111111111111111111111", "positions_angstrom": [[0.55, 3.876, 10.578], [0.858, 0.258, 6.706], [0.683, 7.931, 6.358], [0.767, 7.976, 7.988], [6.432, 1.948, 13.771], [5.648, 7.048, 6.612], [1.409, 3.101, 6.771], [6.043, 4.328, 12.272], [6.904, 7.275, 5.56], [2.471, 1.538, 12.517], [0.081, 9.607, 12.208], [8.52, 2.298, 8.233], [3.989, 1.894, 13.028], [5.542, 7.62, 14.22], [2.857, 6.079, 8.077], [2.489, 10.421, 12.586], [4.756, 8.822, 14.976], [5.292, 0.939, 13.298], [8.124, 10.294, 11.45], [1.877, 9.011, 10.345], [10.346, 3.455, 6.512], [1.143, 9.414, 5.824], [1.505, 2.231, 13.565], [9.38, 9.336, 11.16], [4.306, 6.373, 5.956], [8.108, 4.556, 7.012], [7.948, 8.412, 7.645], [8.141, 2.042, 5.76], [8.647, 2.837, 10.852], [7.668, 2.615, 9.576], [9.004, 7.789, 11.306], [2.259, 6.278, 10.73], [5.43, 5.678, 11.616], [8.178, 8.204, 6.024], [6.67, 0.054, 10.78], [1.36, 10.481, 8.228], [1.685, 6.778, 5.83], [2.17, 1.888, 10.938], [6.378, 9.414, 9.659], [0.609, 1.105, 16.052], [8.206, 0.493, 6.314], [6.148, 6.028, 7.76], [9.736, 3.875, 11.476], [6.993, 0.261, 7.408], [2.111, 7.898, 12.713], [1.651, 9.216, 11.951], [1.627, 2.932, 8.358], [8.802, 3.104, 6.837], [9.922, 9.547, 9.658], [5.395, 8.51, 7.342], [6.852, 3.969, 9.263], [8.989, 5.309, 11.647], [4.803, 5.883, 10.096], [9.749, 0.4, 6.828], [2.838, 5.842, 6.484], [1.856, 3.125, 9.942], [8.183, 6.492, 10.878], [6.712, 6.69, 11.482], [6.639, 9.308, 8.077], [1.596, 1.596, 6.138], [2.513, 6.352, 12.37], [2.412, 4.269, 6.198], [4.135, 6.063, 12.548], [6.647, 1.466, 10.003], [9.667, 7.594, 5.834], [8.064, 9.692, 5.319], [3.273, 5.636, 9.625], [0.899, 9.18, 9.079], [7.376, 5.182, 8.329], [8.28, 6.125, 9.296], [9.715, 3.5, 13.045], [3.161, 4.045, 9.919], [4.642, 6.539, 21.87], [4.312, 8.288, 23.681], [3.164, 10.038, 23.255], [7.121, 4.789, 23.634], [8.544, 1.241, 19.76], [9.565, 8.291, 23.678], [7.164, 10.042, 21.675], [8.734, 10.185, 17.73], [0.5, 1.289, 22.148], [3.152, 8.897, 15.187], [5.757, 4.788, 22.156], [7.537, 5.249, 14.614], [3.167, 3.038, 23.252], [1.869, 4.794, 23.631], [8.512, 8.172, 19.356], [7.17, 6.533, 21.673], [3.289, 1.257, 19.872], [7.469, 10.012, 19.489], [4.64, 3.039, 21.862], [4.638, 10.041, 21.87], [9.891, 6.542, 21.865], [1.868, 1.289, 23.621], [9.564, 4.794, 23.681], [2.094, 9.978, 19.625], [0.824, 8.288, 20.07], [8.42, 6.539, 23.258], [5.755, 1.291, 22.16], [9.562, 1.284, 23.676], [8.418, 3.04, 23.263], [6.03, 1.382, 20.064], [1.914, 3.043, 21.668], [2.233, 3.088, 19.582], [4.721, 4.78, 18.163], [7.17, 3.039, 21.677], [5.048, 5.131, 16.157], [9.89, 3.043, 21.873], [0.734, 1.216, 20.01], [10.053, 1.236, 18.318], [9.884, 10.039, 21.86], [7.123, 8.288, 23.627], [10.213, 4.549, 18.023], [1.914, 10.036, 21.668], [1.919, 6.538, 21.668], [7.448, 3.048, 19.459], [7.342, 6.539, 19.611], [4.309, 1.293, 23.681], [4.746, 8.301, 18.347], [3.166, 6.538, 23.256], [3.265, 4.863, 19.666], [4.736, 1.337, 18.502], [1.999, 6.611, 19.494], [3.43, 6.661, 17.916], [0.759, 4.755, 19.924], [0.465, 6.533, 18.022], [0.505, 4.793, 22.154], [3.302, 8.352, 19.773], [1.871, 8.291, 23.625], [0.783, 9.947, 18.073], [5.948, 10.18, 18.183], [8.418, 10.038, 23.257], [7.121, 1.293, 23.636], [1.76, 9.955, 16.262], [6.021, 8.298, 20.005], [4.311, 4.784, 23.675], [0.504, 8.292, 22.15], [5.753, 8.29, 22.156], [8.894, 2.892, 17.919], [5.401, 8.436, 16.427], [8.314, 7.229, 16.584], [0.902, 2.911, 18.105], [0.509, 8.491, 15.956], [3.605, 3.003, 17.977], [5.187, 10.344, 14.507], [0.049, 2.763, 14.943], [1.758, 5.454, 13.434], [7.323, 0.922, 16.005], [5.571, 0.084, 11.94], [3.926, 4.185, 13.995], [6.036, 4.748, 19.948], [3.347, 10.143, 17.761], [2.133, 6.627, 15.789], [6.437, 6.542, 15.772], [7.594, 3.603, 13.588], [9.701, 8.228, 17.528], [0.126, 4.462, 15.998], [8.53, 4.984, 19.202], [6.06, 6.562, 18.056], [6.085, 2.923, 18.004], [8.622, 2.49, 15.024], [10.033, 6.011, 14.209]]}, "structure_after_r2SCAN": {"cell_angstrom": [10.5, 10.5, 29.0], "elements": "O Si Si O O Si Si O O Si O O O O O O Si Si O O O O O Si O O O O O Si O O Si Si Si O O O O O Si O Si O O Si O Si O O O O O O Si Si Si O Si O Si O O O O O Si Si Si O O O O O Hf O O O O O Hf O Hf O Hf O O O O Hf O O O O O Hf O Hf Hf O Hf O O Hf Hf O O O O Hf O O Hf O O Hf Hf O Hf Hf O Hf Hf O O O Hf O O O O Hf O Hf O O Hf Hf O O O O O O O Zr O Na O Na O O Na Zr Zr Zr O O O O O Na", "tags": "100010010110110111110011000011111010011100101100100110011100101100100111222212212121221211222221122221211212112212211212111111212112211222111111111111111111111111", "positions_angstrom": [[0.639, 3.843, 10.589], [0.858, 0.258, 6.706], [0.683, 7.931, 6.358], [0.767, 7.976, 7.988], [6.44, 1.918, 13.692], [5.648, 7.048, 6.612], [1.409, 3.101, 6.771], [6.089, 4.281, 12.176], [6.904, 7.275, 5.56], [2.504, 1.468, 12.434], [0.128, 9.574, 12.206], [8.52, 2.298, 8.233], [3.992, 1.865, 12.991], [5.644, 7.626, 14.029], [2.857, 6.079, 8.077], [2.561, 10.351, 12.513], [4.802, 8.769, 14.815], [5.299, 0.915, 13.245], [8.155, 10.31, 11.486], [1.89, 8.95, 10.318], [10.346, 3.455, 6.512], [1.143, 9.414, 5.824], [1.478, 2.137, 13.426], [9.408, 9.35, 11.168], [4.306, 6.373, 5.956], [8.108, 4.556, 7.012], [7.948, 8.412, 7.645], [8.141, 2.042, 5.76], [8.692, 2.874, 10.836], [7.688, 2.63, 9.583], [9.008, 7.812, 11.27], [2.272, 6.208, 10.712], [5.467, 5.645, 11.567], [8.178, 8.204, 6.024], [6.709, 0.045, 10.782], [1.36, 10.481, 8.228], [1.685, 6.778, 5.83], [2.253, 1.82, 10.853], [6.428, 9.406, 9.663], [0.636, 1.014, 15.897], [8.206, 0.493, 6.314], [6.148, 6.028, 7.76], [9.806, 3.901, 11.447], [6.993, 0.261, 7.408], [2.125, 7.823, 12.676], [1.686, 9.147, 11.923], [1.627, 2.932, 8.358], [8.802, 3.104, 6.837], [9.938, 9.589, 9.667], [5.395, 8.51, 7.342], [6.852, 3.969, 9.263], [9.091, 5.345, 11.572], [4.825, 5.895, 10.06], [9.749, 0.4, 6.828], [2.838, 5.842, 6.484], [1.924, 3.098, 9.922], [8.223, 6.498, 10.84], [6.75, 6.655, 11.441], [6.639, 9.308, 8.077], [1.596, 1.596, 6.138], [2.547, 6.28, 12.345], [2.412, 4.269, 6.198], [4.173, 6.008, 12.508], [6.694, 1.466, 10.026], [9.667, 7.594, 5.834], [8.064, 9.692, 5.319], [3.3, 5.611, 9.605], [0.899, 9.18, 9.079], [7.376, 5.182, 8.329], [8.305, 6.128, 9.258], [9.772, 3.55, 13.01], [3.237, 4.009, 9.87], [4.721, 6.452, 21.653], [4.391, 8.201, 23.464], [3.242, 9.952, 23.038], [7.2, 4.702, 23.417], [8.608, 1.151, 19.551], [9.644, 8.205, 23.461], [7.242, 9.955, 21.458], [8.779, 10.102, 17.515], [0.579, 1.202, 21.931], [3.201, 8.804, 15.008], [5.835, 4.701, 21.939], [7.605, 5.189, 14.495], [3.245, 2.951, 23.035], [1.948, 4.707, 23.414], [8.566, 8.085, 19.142], [7.248, 6.446, 21.456], [3.366, 1.173, 19.653], [7.526, 9.932, 19.272], [4.718, 2.952, 21.645], [4.717, 9.954, 21.653], [9.97, 6.455, 21.648], [1.946, 1.202, 23.404], [9.643, 4.707, 23.464], [2.154, 9.892, 19.412], [0.883, 8.206, 19.853], [8.498, 6.452, 23.041], [5.833, 1.204, 21.942], [9.641, 1.198, 23.459], [8.497, 2.953, 23.046], [6.1, 1.302, 19.836], [1.993, 2.956, 21.451], [2.296, 2.99, 19.357], [4.778, 4.685, 17.952], [7.249, 2.952, 21.46], [5.083, 5.071, 15.943], [9.969, 2.956, 21.656], [0.81, 1.131, 19.788], [10.105, 1.151, 18.114], [9.963, 9.952, 21.643], [7.202, 8.202, 23.41], [10.259, 4.48, 17.865], [1.993, 9.949, 21.451], [1.997, 6.451, 21.451], [7.501, 2.965, 19.247], [7.393, 6.459, 19.402], [4.388, 1.206, 23.464], [4.786, 8.212, 18.165], [3.245, 6.451, 23.039], [3.328, 4.768, 19.439], [4.798, 1.252, 18.282], [2.059, 6.528, 19.285], [3.472, 6.585, 17.714], [0.832, 4.67, 19.721], [0.515, 6.461, 17.835], [0.584, 4.706, 21.937], [3.363, 8.268, 19.592], [1.95, 8.204, 23.408], [0.821, 9.841, 17.871], [5.999, 10.091, 17.979], [8.496, 9.951, 23.04], [7.199, 1.206, 23.419], [1.787, 9.862, 16.067], [6.086, 8.207, 19.795], [4.39, 4.698, 23.458], [0.583, 8.206, 21.933], [5.831, 8.203, 21.939], [8.95, 2.816, 17.734], [5.435, 8.351, 16.255], [8.369, 7.167, 16.378], [0.953, 2.832, 17.889], [0.54, 8.41, 15.737], [3.652, 2.913, 17.744], [5.209, 10.33, 14.46], [0.09, 2.71, 14.838], [1.816, 5.374, 13.414], [7.414, 0.72, 15.77], [5.568, 0.046, 11.898], [4.026, 4.131, 13.966], [6.096, 4.67, 19.736], [3.388, 10.039, 17.567], [2.182, 6.535, 15.604], [6.476, 6.498, 15.601], [7.642, 3.541, 13.501], [9.76, 8.148, 17.34], [0.133, 4.426, 15.855], [8.582, 4.908, 19.016], [6.113, 6.472, 17.84], [6.135, 2.856, 17.794], [8.668, 2.377, 14.875], [10.001, 6.021, 14.237]]}, "run_times": ["melt and quench of 2 cells with the learned potential PET-MAD, 64 runs (162 atoms): 2,088 to 6,656 s each on 4 vCPUs (AMD EPYC, Intel Xeon).", "r²SCAN relaxation, 127 runs (162 atoms): 109 to 982 s each on 16 vCPUs (AMD EPYC, Intel Xeon).", "HSE06 single point, 4 runs (162 atoms): 477 to 1,001 s each on 16 vCPUs (AMD EPYC, Intel Xeon)."]}